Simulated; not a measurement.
{"formula": "CuInF6", "space_group": "R-3", "property": "effective masses", "method": {"name": "r²SCAN without spin–orbit coupling or phonons, as the bare bands' conductivity masses, averaged over each edge's carriers at 300 K", "program": "The DFT code and BoltzTraP2 26.3.1", "known_error": "We have no test on magnets or on bands as narrow as its electrons' and holes', whose masses depend strongly on the functional, and whose real carriers often hop as small polarons."}, "notes": ["A carrier's mass is the harmonic mean over directions.", "The distance to the next band is the least at one k-point, among the states within 0.1 eV of the edge.", "Spin–orbit coupling on its heavy atoms can change the masses markedly.", "Spin–orbit coupling splits a degenerate valence top, and can make the holes' density-of-states mass lighter.", "The moments are held in their order, which a real crystal may have lost at 300 K. Another order, even of nearly the same energy, can halve or double a heavy mass.", "Values are capped at 50 mₑ. A heavier mass is only rough, and the interpolation's noise can make it far too light.", "The remaining notes are on the crystal's structure and ground state.", "r²SCAN can choose the wrong magnetic order, or give one to a crystal that really has none."], "caution": "Some of these results are doubtful; see the notes after them.", "values": {"electron_mass_mₑ": 15, "electron_masses_by_direction_mₑ": {"in the ab plane": 10, "along c": "over 50"}, "electron_density_of_states_mass_mₑ": 20, "effective_density_of_conduction_states_at_300_K_per_cm3": 2.3e+21, "distance_to_the_next_conduction_band_of_its_spin_eV": 0.03, "hole_mass_mₑ": 27, "hole_masses_by_direction_mₑ": {"in the ab plane": 19, "along c": "over 50"}, "hole_density_of_states_mass_mₑ": 28, "effective_density_of_valence_states_at_300_K_per_cm3": 3.8e+21, "distance_to_the_next_valence_band_of_its_spin_eV": 0.0}, "structure": {"cell": {"a": 5.01, "c": 13.77}, "sites": [["Cu", "3a", 0, 0, 0], ["In", "3b", 0, 0, 0.5], ["F", "18f", 0.0216, 0.3663, 0.7462]], "relaxed_in": "r²SCAN", "starting_structure": "a calculated one, made by putting other elements into a structure from the Materials Project or the Crystallography Open Database and relaxing it with the learned potential PET-OMat"}, "ground_state": {"method": "r²SCAN", "program": "dft", "energy_above_hull_meV_per_atom": 9, "magnetic_order": "antiferromagnetic"}, "notes_on_the_results": {"notes": ["Electrons: 10.4 mₑ in the ab plane and 480 along c, with a harmonic mean of 15.4. Their density-of-states mass, with all bands and valleys, is 20.2 mₑ. At the edge's own wavevector, the next band of its spin lies 0.17 eV higher. Among the states within 0.1 eV of the edge, that vertical distance falls to about 0.03 eV.", "Holes: 19.2 mₑ in the ab plane and 190 along c, with a harmonic mean of 27.4. Their density-of-states mass, with all bands and valleys, is 28.2 mₑ. Two bands of one spin meet at the edge.", "The gap of these bands, 2.11 eV, is well under HSE06's, 4.02, but HSE06 can overstate the gaps of such compounds, so either may be the nearer.", "The magnetic cell is twice as large as the crystal's primitive cell. That folds the bands, so the next band can be the same one, brought from another wavevector.", "The remaining notes are on the crystal's structure and ground state.", "Without a U, the gap in r²SCAN of a compound with moments on an open d shell can be several times too narrow."]}, "run_times": {"this_property": ["r²SCAN single point with band energies, 5 runs (16 atoms, 256 k-points, spin-polarised): from 10 s (bands at 1 k-point) to 48 s (bands at 320 k-points) on 16 vCPUs, summing to 2.2 min.", "BoltzTraP2, band interpolation and Boltzmann transport (16 atoms, 16 bands, 176 irreducible k-points): 10 s on 4 vCPUs (AMD EPYC).", "Together these used 36 vCPU-minutes."]}}